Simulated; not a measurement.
{"formula": "SrCu9Si4", "space_group": "I4/mcm", "property": "electric field gradients and quadrupole couplings", "method": {"name": "r²SCAN", "program": "dft", "known_error": "In our tests on 74 crystals, 83 quadrupole couplings of various elements lay typically 10% from the measured ones, and within 25% four times in five, though small ones can be far off."}, "notes": ["The gradients are for atoms at rest. Vzz is the tensor's principal value of largest size. A coupling is the size of eQVzz/h, for the isotope's tabulated quadrupole moment Q (Stone, IAEA, INDC(NDS)-0833, 2021). A site's number counts its element's sites in the structure's order."], "caution": "Some of these results are doubtful; see the notes after them.", "structure": {"cell": {"a": 8.087, "c": 11.531}, "sites": [["Sr", "4a", 0, 0, 0.25], ["Cu", "4d", 0, 0.5, 0], ["Cu", "16k", 0.0643, 0.2041, 0], ["Cu", "16l", 0.1229, 0.6229, 0.3176], ["Si", "16l", 0.1758, 0.6758, 0.1157]], "relaxed_in": "r²SCAN", "starting_structure": "a measured one from the Crystallography Open Database"}, "values": {"sites": {"Sr": {"Vzz_1e21_V_per_m2": -0.91, "asymmetry": 0.0, "isotope": "87Sr", "quadrupole_coupling_size_MHz": 6.71, "highest_NQR_line_MHz": 1.12}, "Cu1": {"Vzz_1e21_V_per_m2": -3.85, "asymmetry": 0.21, "Vzz_axis": "at right angles to c", "isotope": "63Cu", "quadrupole_coupling_size_MHz": 20.5, "highest_NQR_line_MHz": 10.3}, "Cu2": {"Vzz_1e21_V_per_m2": -3.32, "asymmetry": 0.01, "Vzz_axis": "at right angles to c", "isotope": "63Cu", "quadrupole_coupling_size_MHz": 17.7, "highest_NQR_line_MHz": 8.84}, "Cu3": {"Vzz_1e21_V_per_m2": 2.25, "asymmetry": 0.89, "Vzz_axis": "at 47° to its shortest bond (to Si)", "isotope": "63Cu", "quadrupole_coupling_size_MHz": 12.0, "highest_NQR_line_MHz": 6.74}, "Si": {"Vzz_1e21_V_per_m2": -1.76, "asymmetry": 0.77}}}, "ground_state": {"method": "r²SCAN", "program": "dft", "energy_above_hull_meV_per_atom": 0, "magnetic_order": "none"}, "notes_on_the_results": {"notes": ["By Löwdin's projections, Cu1's d orbitals hold 9.73 electrons, and dxy + dx²−y² − (dxz + dyz)/2 − dz² is −0.08, with z along the axis of Vzz; Cu2's d orbitals hold 9.72 electrons, and dxy + dx²−y² − (dxz + dyz)/2 − dz² is −0.07, with z along the axis of Vzz; Cu3's d orbitals hold 9.73 electrons, and dxy + dx²−y² − (dxz + dyz)/2 − dz² is +0.01, with z along the axis of Vzz. These counts move charge from anions to cations, so they compare only between sites with like neighbours, and to about 0.03 electron. A positive imbalance makes Vzz more positive, but uneven p orbitals, which aren't counted, often outweigh it.", "At Sr and Si, a coarser mesh of k-points may change the gradient by up to a quarter, or by 0.04 × 10²¹ V/m² where it is small.", "Where the asymmetry is near 1, Vzz's sign and axis say little."]}, "run_times": {"this_property": ["r²SCAN single point with electric field gradients (28 atoms, 7×7×7 k-mesh): 24 s on 16 vCPUs (AMD EPYC).", "r²SCAN single point with electric field gradients (28 atoms, 5×5×5 k-mesh): 47 s on 4 vCPUs (AMD EPYC).", "r²SCAN single point (28 atoms, 6×6×6 k-mesh): 30 s on 16 vCPUs (AMD EPYC).", "Together these used 18 vCPU-minutes."]}}